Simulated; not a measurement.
{"fragment": "Rh(C2H5)Cl2", "formula": "RhC2H5Cl2", "face": "Rh(111)", "about": "Part of a network of reactions for the thermal atomic layer deposition of Rh on itself. The slab was cut from the crystal at rev-vdW-DF2's lattice (a = 3.811 Å), and is 6.6 Å thick, with its lowest 50% of atoms held. In rev-vdW-DF2's tests of this slab with Cl, CO and an adatom, a finer k-mesh than the energies' moved an energy of adsorption by up to 0.01 eV (0.6%), a wider cell (where the site was the same) by 0.04 eV (2.1%), and more held layers by 0.06 eV (3.0%), where the percentages are of those energies' mean size. The clean slab has no moment in rev-vdW-DF2, but r²SCAN+rVV10 has a magnetic state that is 3 meV an atom lower, which isn't used.", "method": "Plane-wave PAW DFT. rev-vdW-DF2 made the structures and vibrations, from starts that learned potentials proposed, and r²SCAN+rVV10, optB88-vdW and RPBE are single points on those structures. optB88-vdW is close kin to rev-vdW-DF2, so their agreement shows little, and RPBE has no dispersion, so it binds large fragments too weakly. A star marks what is adsorbed. Each fragment is alone in its cell on a clean face, where a film that grows is crowded and rough. Energies are electronic, with no zero-point energy unless they say so. The slab is Rh64, with its lowest 32 atoms held, in a cell of 1.01 nm² by 25 Å, with a dipole correction. Its k-mesh is 2×2 shifted for structures and 3×3 shifted for energies, which are extrapolated from a Gaussian smearing of 0.2 eV. Each energy had a search for lower electronic states. rev-vdW-DF2's also tested for a magnet, and the other methods have spin only where it found one. Free molecules and solids were relaxed in rev-vdW-DF2 too, in cells and meshes of their own, and each method has one cutoff for them and the slab. Atoms count as bonded within 1.22 times the sum of their covalent radii plus 0.1 Å, and hollows of different stacking aren't told apart. Wavenumbers are with the slab held still, so by the reduced mass the stretch of a bond to one of its atoms is too low, by up to about half where that atom is much the lighter.", "search": "The learned potential PET-MAD relaxed 112 starts, which were made by docking it at random sites. It then tried 96 changes to the lowest. Another learned potential relaxed 144 more starts. DFT relaxed 5 of the proposed structures.", "known_errors": ["Against 9 binding energies of H, O and small molecules on Ru, Rh and Ir, derived from measurements, the mean absolute error was 0.33 eV (29% of the mean size) in rev-vdW-DF2, 0.49 (43%) in r²SCAN+rVV10, 0.33 (29%) in optB88-vdW and 0.29 (25%) in RPBE. In rev-vdW-DF2, all of them were too strong. RPBE's error is mostly that of NH₃ and two alkanes, which it binds too weakly or not at all. In rev-vdW-DF2, 7 differences between them of over 0.2 eV (0.61 on average) were 25% off, and 100% had the right sign. So rev-vdW-DF2 missed our pass mark (0.2 eV and 25%, with differences under 50% off and 85% right in sign). Trends between faces are barely tested. No measured case had a halogen, a precursor or a large ligand, or was on Mo or a compound.", "In all 26 whole reactions that were checked against tabulated enthalpies (of metal halides, carbonyls and RuO₄), all four methods put the way from the gaseous precursor to the film too far uphill, by a mean 1.6 to 1.9 eV a molecule (47% to 57% of the mean size). Their spread doesn't show this error, and how it's shared among the steps is unknown.", "A random 75 early fragments were searched again, about three times as hard and from another seed. In rev-vdW-DF2 that found a state over 0.1 eV lower (3% of a mean formation energy) in 6 of them, by at most 0.8 eV. The larger ones among them had had about 50 to 65 starts on PET-MAD, where later ones have 112."], "first_starts_that_became_something_else_on_PET-MAD": {"Rh(C2H5)Cl* + Cl*": 18, "RhCl2* + C2H5*": 1}, "formation_energy_eV": {"reaction": "Rh(solid) + 2 CH4(g) + 2 HCl(g) → Rh(C2H5)Cl2* + 2.5 H2(g)", "rev-vdW-DF2": -0.27, "r²SCAN+rVV10": -0.6, "optB88-vdW": -0.4, "RPBE": 1.39, "range": "1.99 eV, 299% of their mean size (0.33 eV without RPBE)", "signs": "differ, but only by RPBE's"}, "in_rev-vdW-DF2": {"bonded": "Rh to 3 Rh; Cl to 1 Rh; Cl to 3 Rh", "bonds_to_the_slab_Å": {"Rh1–Rh(s)": [2.52, 2.66, 2.71], "Cl9–Rh(s)": [2.37], "Cl10–Rh(s)": [2.43, 2.54, 2.8]}, "own_bonds_Å": {"Rh1–C2": 2.05, "Rh1–C5": 2.38, "C2–C5": 1.5, "Rh1–H8": 1.94, "C5–H8": 1.16, "Rh1–Cl9": 2.5, "Rh1–Cl10": 2.58}, "bader_charge_e": -0.45, "bader_charges_e": {"Rh1": 0.34, "C2": -0.09, "C5": -0.02, "Cl9": -0.41, "Cl10": -0.41}, "work_function_eV": {"clean": 5.43, "with_it": 4.66}, "d_band_centre_of_the_bonded_atoms_when_clean_eV": -1.77, "largest_move_of_a_slab_atom_Å": 0.11, "wavenumbers_cm-1": "45 53 70 88 104 117 123 152 166 176 198 210 231 318 487 709 869 882 1015 1063 1112 1313 1388 1413 1466 2423 2938 2974 3031 3052", "poses_and_their_eV_above_it_on_the_structures_mesh": [["Rh to 3 Rh; Cl to 1 Rh; Cl to 3 Rh", 0.0], ["Rh to 3 Rh; Cl to 2 Rh; Cl to 1 Rh", 0.03], ["Rh to 3 Rh; Cl to 1 Rh; Cl to 2 Rh", 0.03]], "structure_Å": "Rh1 0.00 0.00 2.10; C2 -1.13 -1.48 2.94; H3 -0.57 -2.42 3.04; H4 -2.12 -1.64 2.49; C5 -1.11 -0.57 4.13; H6 -0.59 -1.00 5.00; H7 -2.10 -0.18 4.40; H8 -0.50 0.39 3.93; Cl9 2.14 -1.25 2.40; Cl10 1.00 2.38 2.04; Rh(s) -0.24 -1.72 0.02; Rh(s) -1.60 0.60 0.06; Rh(s) 1.12 0.56 -0.09; Rh(s) 2.48 -1.74 0.11; Rh(s) -0.26 2.97 0.04; Rh(s) 2.48 2.93 0.06"}, "run_times": ["a search for a fragment's poses with the learned potential PET-MAD (74 atoms): 536 s on 16 vCPUs (AMD EPYC).", "relaxations with a learned potential, and not DFT (74 atoms): 33 s on one shared H100.", "rev-vdW-DF2 relaxation of a slab, 6 runs (64 to 74 atoms): 27 to 419 s each on 16 vCPUs (AMD EPYC).", "rev-vdW-DF2 single point on a slab, with a search for lower electronic states, 4 runs (64 to 74 atoms): 18 to 1,278 s each on 16 vCPUs (AMD EPYC, Intel Xeon).", "r²SCAN+rVV10 single point on a slab, with a search for lower electronic states, 2 runs (64 to 74 atoms): 101 to 182 s each on 16 vCPUs (AMD EPYC).", "optB88-vdW single point on a slab, with a search for lower electronic states, 2 runs (64 to 74 atoms): 40 to 52 s each on 16 vCPUs (AMD EPYC).", "RPBE single point on a slab, with a search for lower electronic states, 2 runs (64 to 74 atoms): 29 to 40 s each on 16 vCPUs (AMD EPYC).", "rev-vdW-DF2 force constants of an adsorbate by finite differences in the DFT code, 2 runs (74 atoms): 561 to 1,307 s each on 16 vCPUs (Intel Xeon)."]}